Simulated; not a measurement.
{"formula": "C14H15Cl2HgN3", "space_group": "P-1", "property": "electric field gradients and quadrupole couplings", "method": {"name": "r²SCAN+rVV10", "program": "dft", "known_error": "These runs use's own PAW data, which differ from the ground state's."}, "notes": ["The gradients are for atoms at rest. Vzz is the tensor's principal value of largest size. A coupling is the size of eQVzz/h, for the isotope's tabulated quadrupole moment Q (Stone, IAEA, INDC(NDS)-0833, 2021). A site's number counts its element's sites in the structure's order.", "Spin–orbit coupling is left out, which can move the gradients at and beside Hg. In our tests it moved some heavy elements' by next to nothing, and Bi's in Bi₂Se₃ by over half.", "We haven't compared a gradient at Hg with measurement, so the known error doesn't cover it.", "Our tests had no ²H, and no ¹⁴N in a molecule. Where water or a CH₃, NH₃ or NH₄ group turns, a measured coupling is an average, and can be far smaller."], "caution": "Some of these results are doubtful; see the notes after them.", "structure": {"cell": {"a": 8.537, "b": 8.915, "c": 10.137, "alpha": 74.15, "beta": 80.11, "gamma": 81.14}, "sites": [["N", "2i", 0.0855, 0.1993, 0.4102], ["N", "2i", 0.2388, 0.012, 0.5485], ["N", "2i", 0.3855, 0.3526, 0.9344], ["H", "2i", 0.0211, 0.7476, 0.9029], ["H", "2i", 0.0548, 0.622, 0.7036], ["H", "2i", 0.1465, -0.0055, 0.1171], ["H", "2i", 0.1501, 0.4502, 0.9893], ["H", "2i", 0.2396, 0.5256, 0.8172], ["H", "2i", 0.275, 0.8716, 0.3283], ["H", "2i", 0.2642, 0.9933, 0.809], ["H", "2i", 0.2977, 0.5808, 0.955], ["H", "2i", 0.2968, 0.4452, 0.1691], ["H", "2i", 0.4052, 0.8359, 0.4895], ["H", "2i", 0.3836, 0.8855, 0.0229], ["H", "2i", 0.389, 0.3686, 0.7253], ["H", "2i", 0.4179, 0.3374, 0.3792], ["H", "2i", 0.4199, 0.6761, 0.2193], ["H", "2i", 0.4462, 0.1773, 0.8244], ["Hg", "2i", 0.0538, 0.2879, 0.5931], ["C", "2i", 0.0173, 0.267, 0.2964], ["C", "2i", 0.0374, 0.1975, 0.1876], ["C", "2i", 0.1323, 0.0539, 0.1992], ["C", "2i", 0.1805, 0.0613, 0.4241], ["C", "2i", 0.2041, 0.985, 0.3169], ["C", "2i", 0.2613, 0.4846, 0.9242], ["C", "2i", 0.3512, 0.8951, 0.5707], ["C", "2i", 0.3606, 0.8978, 0.8147], ["C", "2i", 0.3923, 0.3496, 0.1721], ["C", "2i", 0.4146, 0.8367, 0.6981], ["C", "2i", 0.4274, 0.8371, 0.9348], ["C", "2i", 0.4474, 0.2897, 0.0541], ["C", "2i", 0.4543, 0.3021, 0.8099], ["C", "2i", 0.4607, 0.2878, 0.2911], ["Cl", "2i", -0.0003, 0.2855, 0.8306], ["Cl", "2i", 0.2299, 0.5353, 0.4947]], "relaxed_in": "r²SCAN+rVV10", "starting_structure": "a measured one from the Crystallography Open Database"}, "values": {"sites": {"N1": {"Vzz_1e21_V_per_m2": -2.8, "asymmetry": 0.53, "isotope": "14N", "quadrupole_coupling_size_MHz": 1.39, "highest_NQR_line_MHz": 1.22}, "N2": {"Vzz_1e21_V_per_m2": -7.07, "asymmetry": 0.25, "isotope": "14N", "quadrupole_coupling_size_MHz": 3.5, "highest_NQR_line_MHz": 2.84}, "N3": {"Vzz_1e21_V_per_m2": -8.8, "asymmetry": 0.06, "isotope": "14N", "quadrupole_coupling_size_MHz": 4.35, "highest_NQR_line_MHz": 3.32}, "H1": {"Vzz_1e21_V_per_m2": 2.76, "asymmetry": 0.07, "isotope": "2H", "quadrupole_coupling_size_MHz": 0.191, "highest_NQR_line_MHz": 0.147}, "H2": {"Vzz_1e21_V_per_m2": 2.64, "asymmetry": 0.1, "isotope": "2H", "quadrupole_coupling_size_MHz": 0.183, "highest_NQR_line_MHz": 0.141}, "H3": {"Vzz_1e21_V_per_m2": 2.72, "asymmetry": 0.05, "isotope": "2H", "quadrupole_coupling_size_MHz": 0.188, "highest_NQR_line_MHz": 0.143}, "H4": {"Vzz_1e21_V_per_m2": 2.62, "asymmetry": 0.08, "isotope": "2H", "quadrupole_coupling_size_MHz": 0.181, "highest_NQR_line_MHz": 0.14}, "H5": {"Vzz_1e21_V_per_m2": 2.71, "asymmetry": 0.11, "isotope": "2H", "quadrupole_coupling_size_MHz": 0.188, "highest_NQR_line_MHz": 0.146}, "H6": {"Vzz_1e21_V_per_m2": 2.74, "asymmetry": 0.08, "isotope": "2H", "quadrupole_coupling_size_MHz": 0.19, "highest_NQR_line_MHz": 0.146}, "H7": {"Vzz_1e21_V_per_m2": 2.7, "asymmetry": 0.04, "isotope": "2H", "quadrupole_coupling_size_MHz": 0.186, "highest_NQR_line_MHz": 0.142}, "H8": {"Vzz_1e21_V_per_m2": 2.59, "asymmetry": 0.07, "isotope": "2H", "quadrupole_coupling_size_MHz": 0.179, "highest_NQR_line_MHz": 0.137}, "H9": {"Vzz_1e21_V_per_m2": 2.74, "asymmetry": 0.09, "isotope": "2H", "quadrupole_coupling_size_MHz": 0.19, "highest_NQR_line_MHz": 0.146}, "H10": {"Vzz_1e21_V_per_m2": 2.52, "asymmetry": 0.09, "isotope": "2H", "quadrupole_coupling_size_MHz": 0.174, "highest_NQR_line_MHz": 0.135}, "H11": {"Vzz_1e21_V_per_m2": 2.82, "asymmetry": 0.1, "isotope": "2H", "quadrupole_coupling_size_MHz": 0.195, "highest_NQR_line_MHz": 0.151}, "H12": {"Vzz_1e21_V_per_m2": 2.6, "asymmetry": 0.1, "isotope": "2H", "quadrupole_coupling_size_MHz": 0.179, "highest_NQR_line_MHz": 0.139}, "H13": {"Vzz_1e21_V_per_m2": 2.62, "asymmetry": 0.06, "isotope": "2H", "quadrupole_coupling_size_MHz": 0.181, "highest_NQR_line_MHz": 0.139}, "H14": {"Vzz_1e21_V_per_m2": 2.54, "asymmetry": 0.08, "isotope": "2H", "quadrupole_coupling_size_MHz": 0.175, "highest_NQR_line_MHz": 0.135}, "H15": {"Vzz_1e21_V_per_m2": 2.59, "asymmetry": 0.07, "isotope": "2H", "quadrupole_coupling_size_MHz": 0.179, "highest_NQR_line_MHz": 0.138}, "Hg": {"Vzz_1e21_V_per_m2": -44.2, "asymmetry": 0.23, "Vzz_axis": "along its bonds to Cl and N", "isotope": "201Hg", "quadrupole_coupling_size_MHz": 413, "highest_NQR_line_MHz": 209}, "C1": {"Vzz_1e21_V_per_m2": 3.48, "asymmetry": 0.9}, "C2": {"Vzz_1e21_V_per_m2": 2.81, "asymmetry": 0.04}, "C3": {"Vzz_1e21_V_per_m2": 4.3, "asymmetry": 0.03}, "C4": {"Vzz_1e21_V_per_m2": 2.45, "asymmetry": 0.66}, "C5": {"Vzz_1e21_V_per_m2": 2.49, "asymmetry": 0.31}, "C6": {"Vzz_1e21_V_per_m2": 3.23, "asymmetry": 0.13}, "C7": {"Vzz_1e21_V_per_m2": 4.18, "asymmetry": 0.29}, "C8": {"Vzz_1e21_V_per_m2": 3.65, "asymmetry": 0.11}, "C9": {"Vzz_1e21_V_per_m2": 2.09, "asymmetry": 0.54}, "C10": {"Vzz_1e21_V_per_m2": 1.97, "asymmetry": 0.29}, "C11": {"Vzz_1e21_V_per_m2": 2.14, "asymmetry": 0.51}, "C12": {"Vzz_1e21_V_per_m2": 2.91, "asymmetry": 0.9}, "C13": {"Vzz_1e21_V_per_m2": 3.24, "asymmetry": 0.2}, "C14": {"Vzz_1e21_V_per_m2": 3.91, "asymmetry": 0.13}, "Cl1": {"Vzz_1e21_V_per_m2": 20.3, "asymmetry": 0.06, "isotope": "35Cl", "quadrupole_coupling_size_MHz": 40.1, "highest_NQR_line_MHz": 20.0}, "Cl2": {"Vzz_1e21_V_per_m2": -7.34, "asymmetry": 0.5, "isotope": "35Cl", "quadrupole_coupling_size_MHz": 14.5, "highest_NQR_line_MHz": 7.55}}}, "ground_state": {"method": "r²SCAN+rVV10", "program": "dft", "energy_above_hull_meV_per_atom": 218, "magnetic_order": "none"}, "notes_on_the_results": {"notes": ["Where the asymmetry is near 1, Vzz's sign and axis say little.", "The remaining notes are on the crystal's structure and ground state.", "Its volume ends 6% smaller than in the measured structure from which it began. The calculation leaves out thermal and zero-point expansion.", "In our tests on crystals of molecules, so narrow a gap in r²SCAN+rVV10 was typically 25 to 40% narrower than HSE06's, which may itself be too narrow."]}, "run_times": {"this_property": ["r²SCAN+rVV10 single point with electric field gradients (70 atoms, 60 k-points): 2.3 min on 4 vCPUs (Intel Xeon)."]}}